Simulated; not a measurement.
{"formula": "Sr2ZnGe3", "space_group": "P6_3/mmc", "property": "optical response and colour of a metal", "method": {"name": "r²SCAN", "program": "dft", "known_error": "In our tests on 21 metals, its reflectance near 633 nm missed the measured one by 4 percentage points in the median, but by 19 to 28 in copper, TiN and AuAl₂, and in an earlier test by 38 in VN."}, "notes": ["The spectrum is that of independent particles, without local fields or spin–orbit coupling. The free electrons' damping isn't calculated, but taken as 0.1 eV. The transitions between bands are smeared by 0.1 eV, and their lifetimes, which would smooth peaks and dips, are left out.", "A reflectance is a flat surface's at normal incidence, and the colour is that of its mirror reflection in daylight. They and ε are means over polarisations. The film is free-standing and has that mean ε, and the sunlight is AM1.5G. The sphere is far smaller than the wavelength, and a value for a range is a mean over photon energy. The dip is the lowest clear local minimum from 390 to 750 nm, and its place is only rough."], "caution": "Some of these results are doubtful; see the notes after them.", "values": {"unscreened_plasma_energy_of_free_electrons_eV": null, "polarisation_of_plasmon_and_onset": "none, as they are those of the mean ε", "lowest_plasmon_eV": null, "interband_onset_eV": null, "reflectance_percent": {"450 nm": 44, "550 nm": 50, "633 nm": 49, "650 nm": 48}, "permittivity_at_633_nm": {"ε1": 15, "ε2": 19}, "dip_in_reflectance": {"wavelength_nm": 440, "reflectance_percent": 44}, "interband_ε2": {"0.5 eV": 13, "0.75 eV": 6.8, "1 eV": 5.7, "1.25 eV": 6.9, "1.5 eV": 18, "2 eV": 20, "3 eV": 20, "5 eV": 5.7}, "colour_CIELAB": {"L*": 76, "a*": -2, "b*": 4, "C*": 5}, "sunlight_absorbed_by_an_opaque_piece_percent": 54, "daylight_through_a_10_nm_film_percent": 22, "width_of_hyperbolic_range_eV": 0.0, "absorption_of_a_small_sphere_in_water_um2_per_um3": {"400 to 700 nm": 11, "700 to 1350 nm": 2.2}, "mean_interband_ε2_from_800_to_2500_nm": 8.7}, "structure": {"cell": {"a": 4.262, "c": 18.937}, "sites": [["Sr", "4e", 0, 0, 0.1312], ["Zn", "2c", "1/3", "2/3", 0.25], ["Ge", "2d", "1/3", "2/3", 0.75], ["Ge", "4f", "1/3", "2/3", 0.0249]], "relaxed_in": "r²SCAN", "starting_structure": "a calculated one, made by putting other elements into a structure from the Materials Project or the Crystallography Open Database and relaxing it with the learned potential PET-OMat"}, "ground_state": {"method": "r²SCAN", "program": "dft", "energy_above_hull_meV_per_atom": 3, "magnetic_order": "none"}, "notes_on_the_results": {"notes": ["In this method it is a semimetal, whose few free carriers depend on how the Fermi level is smeared. Their plasma energy comes out about 1.3 eV (1.4 across c and 0.8 along c), which is too rough to count as a value, and the plasmon gets none either.", "Up to 8 eV, the mean ε₂ of the transitions between bands has local peaks of 21 at 2.2 eV, 26 at 3.1 eV and 6.8 at 5.8 eV. It is already over 1 at 0.3 eV, the lowest energy that is looked at, so no onset is given.", "Between 0.5 and 5 eV, a small sphere of it in water absorbs with its most prominent peak at 2.71 eV, where its cross-section for each volume is 17 μm² per μm³ and ε is −1.2 + 8.4i for the polarisation that absorbs most. By 5 eV that cross-section has risen further, to 70. The sphere's plasmon needs ε₁ near −3.5 and a small ε₂.", "From 3.15 eV to 5.84 eV, ε₁ is negative for one polarisation and positive for another, and that is the widest of several such stretches. But to count as hyperbolic it has to be larger in size than ε₂ in both, and no such range is 0.05 eV wide. Within that stretch it comes nearest at 5.00 eV, where ε is −5.7 + 5.3i across c and 3.6 + 6.4i along c.", "The remaining notes are on the crystal's structure and ground state.", "The ground state's bands, in r²SCAN, touch or overlap only slightly, and that functional can close a real gap."]}, "run_times": {"this_property": ["r²SCAN single point with independent-particle optics (12 atoms, 300 k-points, 178 bands, k·p interpolation between the k-points): 1.8 min on 4 vCPUs (AMD EPYC)."]}}